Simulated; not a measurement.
{"formula": "AsOF", "space_group": "P2_1/c", "property": "orbital make-up of the electronic states", "method": {"name": "r²SCAN+rVV10, with Löwdin's projections of the states", "program": "our DFT code", "known_error": "In our tests on 61 crystals, our DFT code and VASP agreed within 0.05 eV on a centre and 1 point on a share nine times in ten, but another choice of orbitals often changes a share by 10 to 60% of itself, and typically moves a centre by 0.1 eV, or by 0.3 for an early metal's d and 0.7 for a metal's p."}, "notes": ["Our DFT code projects the states on free atoms' orbitals, made orthogonal by Löwdin's method, and our own script averages over energy, so counts and shares are approximate.", "A shell's centre is the mean energy of the middle 80% of its filled states, over all its element's atoms, and its marks are the means around their 10% and 90% points. Its count includes its share of the bonds, so a formally empty shell has one too.", "What a shell has below the lowest energy that is counted, as in the 2s bands of N, O and F, is left out, so its count can be short.", "Energies are from the valence-band top, and states are counted down to −12 eV, or −17 for As 4s. A shell may have gaps between its marks, so its centre is a mean and needn't be a level. Weight in a distant band can pull a mark far out, and the centre too.", "The shares of the highest filled and the lowest empty state are means over any states that are degenerate with them. Those within 0.3 eV can differ, since a flatter band nearby can outweigh that state.", "The rest of the states lies in shells that aren't named, such as most elements' outer s, or in no orbital, as between the atoms.", "The remaining notes are on the crystal's structure and ground state.", "The gap in r²SCAN+rVV10 is typically 20 to 30% too narrow, by our tests."], "caution": "The crystal's structure or ground state is in some doubt; see the notes after the results.", "values": {"filled_shells": {"As 4s": {"electrons_per_atom": 1.5, "centre_eV": -6.68, "lower_mark_eV": -11.0, "upper_mark_eV": -0.7}, "As 4p": {"electrons_per_atom": 1.6, "centre_eV": -3.84, "lower_mark_eV": -6.6, "upper_mark_eV": -0.7}, "O 2p": {"electrons_per_atom": 4.9, "centre_eV": -3.26, "lower_mark_eV": -8.1, "upper_mark_eV": -1.1}, "F 2p": {"electrons_per_atom": 5.6, "centre_eV": -4.0, "lower_mark_eV": -6.5, "upper_mark_eV": -2.2}}, "shares_within_0.3_eV_of_the_valence_band_top_percent": {"O 2p": 38, "As 4p": 27, "As 4s": 20, "F 2p": 12, "the rest": 2}, "shares_within_0.3_eV_of_the_conduction_band_bottom_percent": {"As 4p": 74, "F 2p": 7, "O 2p": 6, "As 4s": 2, "the rest": 11}, "shares_of_the_highest_filled_state_percent": {"O 2p": 38, "As 4p": 28, "As 4s": 20, "F 2p": 12, "the rest": 3}, "shares_of_the_lowest_empty_state_percent": {"As 4p": 75, "F 2p": 7, "O 2p": 5, "As 4s": 3, "the rest": 11}}, "structure": {"cell": {"a": 4.921, "b": 4.515, "c": 9.194, "beta": 111.96}, "sites": [["As", "4e", 0.2406, 0.2188, 0.3123], ["O", "4e", 0.1313, 0.6572, 0.7767], ["F", "4e", 0.246, 0.2273, 0.5069]], "relaxed_in": "r²SCAN+rVV10", "starting_structure": "a calculated one, made by putting other elements into a structure from the Materials Project or the Crystallography Open Database and relaxing it with the learned potential PET-OMat"}, "ground_state": {"method": "r²SCAN+rVV10", "program": "our DFT code", "energy_above_hull_meV_per_atom": 0, "magnetic_order": "none"}, "notes_on_the_results": {"notes": ["The remaining notes are on the crystal's structure and ground state.", "The crystal's relaxation moved far from the starting structure."]}, "run_times": {"this_property": ["Our DFT code, r²SCAN+rVV10 single point with density of states (12 atoms, 90 k-points, 1,008-point k-mesh for the density of states): 27 s on 16 vCPUs (Intel Xeon)."]}}